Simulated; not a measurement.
{"formula": "HfIrAl", "space_group": "P-62m", "property": "orbital make-up of the electronic states", "method": {"name": "r²SCAN, with Löwdin's projections of the states", "program": "our DFT code", "known_error": "In our tests on 61 crystals, our DFT code and VASP agreed within 0.05 eV on a centre and 1 point on a share nine times in ten, but another choice of orbitals often changes a share by 10 to 60% of itself, and typically moves a centre by 0.1 eV, or by 0.3 for an early metal's d and 0.7 for a metal's p."}, "notes": ["Our DFT code projects the states on free atoms' orbitals, made orthogonal by Löwdin's method, and our own script averages over energy, so counts and shares are approximate.", "A shell's centre is the mean energy of the middle 80% of its filled states, over all its element's atoms, and its marks are the means around their 10% and 90% points. Its count includes its share of the bonds, so a formally empty shell has one too.", "Energies are from the Fermi level, and states are counted down to −12 eV, or −17 for Hf 5d and Al 3p. A shell may have gaps between its marks, so its centre is a mean and needn't be a level. Weight in a distant band can pull a mark far out, and the centre too.", "Densities of states are of both spins, and are converged to about 5%, except beside narrow peaks and in dips. Those at the Fermi level are averaged over about 0.1 eV, so beside a steep edge they take in its tail.", "The rest of the states lies in shells that aren't named, such as most elements' outer s, or in no orbital, as between the atoms. Most metals' empty p shells aren't projected on, so their neighbours' counts and shares take in part of that weight.", "These states are calculated without spin–orbit coupling, which would split Hf 5d and Ir 5d."], "caution": "The crystal's structure or ground state is in some doubt; see the notes after the results.", "structure": {"cell": {"a": 7.129, "c": 3.478}, "sites": [["Hf", "3f", 0.4023, 0, 0], ["Ir", "1a", 0, 0, 0], ["Ir", "2d", "1/3", "2/3", 0.5], ["Al", "3g", 0.7406, 0, 0.5]], "relaxed_in": "r²SCAN", "starting_structure": "a calculated one from the Open Quantum Materials Database"}, "values": {"filled_shells": {"Hf 5d": {"electrons_per_atom": 3.0, "centre_eV": -2.94, "lower_mark_eV": -5.8, "upper_mark_eV": -0.5}, "Ir 5d": {"electrons_per_atom": 8.0, "centre_eV": -3.32, "lower_mark_eV": -4.9, "upper_mark_eV": -1.6}, "Al 3p": {"electrons_per_atom": 2.3, "centre_eV": -3.51, "lower_mark_eV": -6.9, "upper_mark_eV": -0.5}}, "states_at_the_fermi_level_per_eV_per_atom": 0.44, "mean_states_per_eV_per_atom_in_ranges_from_the_fermi_level": {"−1.5 to 0 eV": 0.56, "−0.3 to 0 eV": 0.49, "0 to 0.3 eV": 0.49, "0 to 1.5 eV": 0.37}, "shares_at_the_fermi_level_percent": {"Hf 5d": 35, "Ir 5d": 28, "Al 3p": 27, "the rest": 11}, "states_at_the_fermi_level_per_eV_per_atom_of_its_element": {"Hf 5d": 0.46, "Ir 5d": 0.37, "Al 3p": 0.35}}, "ground_state": {"method": "r²SCAN", "program": "our DFT code", "energy_above_hull_meV_per_atom": 19, "magnetic_order": "none"}, "notes_on_the_results": {"notes": ["Within 1.5 eV of the Fermi level the density of states, per eV and atom and averaged over about 0.1 eV, is highest (0.75) at −0.40 eV. It stays above half of that from −1.48 to +0.47 eV. Within 1.5 eV of the Fermi level it is lowest (0.18) at +0.70 eV.", "The remaining notes are on the crystal's structure and ground state.", "The crystal lies 19 meV per atom above another structure of this formula, one from OQMD in space group Pnma."]}, "run_times": {"this_property": ["Our DFT code, r²SCAN single point with density of states (9 atoms, 360 k-points, 2,299-point k-mesh for the density of states): 19 s on 16 vCPUs (AMD EPYC)."]}}